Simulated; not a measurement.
{"material": "amorphous In₉₁Zn₉ oxide", "nominal_atomic_percent": {"In": 37.07, "O": 59.27, "Zn": 3.67}, "how_its_cells_were_made": "The learned potential PET-MAD-S 1.6 cooled 6 melts of about 102 atoms (starting temperature 3000 to 3500 K) at 66 to 700 K/ps, with its pressure corrected to DFT's, to 45% of their starting temperature, and then to 300 K in a few ps. VASP, in r²SCAN+rVV10 without spin, then relaxed each glass's atoms and volume at 0 K. Springs kept the hot anions from pairing. So fast a quench leaves more disorder than a real glass has, and the composition may really crystallise or unmix.", "cells": 6, "density": {"method": "The volume that VASP's r²SCAN+rVV10 gave after the learned potential's quench.", "known_error": "It was 4% from the measured density (root mean square) in 45 oxide glasses and dense films.", "g_per_cm3": 6.86}, "thermal_conductivity": {"method": "Calculated by the harmonic theory of Allen and Feldman, in r²SCAN+rVV10 without spin, by our plane-wave PAW DFT code. That relaxed each cell's atoms again at its volume, to 0.003 eV/Å, and found its force constants by perturbation theory, at 500 eV and Γ. They were interpolated to 4×4×4 wavevectors, with the long-ranged forces of the Born charges. A mode's diffusivity sums its couplings to the others by the heat flux, and we gave that sum's delta function a Gaussian's standard deviation of 0.96 to 1 meV, which is four spacings of the lower half of the modes. The modes have Bose–Einstein statistics, and the structure is frozen at every temperature. Anharmonicity, the long free paths of sound waves, any electrons' heat and a film's interfaces are left out.", "known_error": "It usually reads low, and it failed its check on films. For about 55 bulk oxide glasses at room temperature, it gave a median 0.8 of the measured value, and 0.65 to 1.1 for eight in ten. About a quarter of those were measured as diffusivities, which we multiplied by our own heat capacities. For 19 oxide and nitride films the median was 0.8 too, but that range was 0.5 to 1.6, and it predicted the changes between one laboratory's films no better than assuming none. In–Zn and In–Ga–Zn oxides read 0.45 to 0.75, and no oxide of Hf or Zr could be checked. Other temperatures are nearly unchecked, and the cold values can be much lower still, as Si₃N₄'s was at 100 K.", "numerical_tests": "In tests on three to fourteen oxide cells each, other k-points, a higher cutoff or HSE06 moved the value at 300 K by under 2%. Twice the atoms moved Al₂O₃'s by 2%, and SiO₂'s by −1 ± 8%. VASP's force constants, with our own sum, agreed within 3% in two cells.", "cautions": ["Some of these results are doubtful; see the notes after them."], "at_300_k_w_per_m_k": 0.835, "its_standard_error_over_the_cells": 0.007, "by_cell_at_300_k_w_per_m_k": {"1": 0.861, "2": 0.833, "3": 0.818, "4": 0.82, "5": 0.83, "6": 0.849}, "thermal_diffusivity_at_300_k_mm2_per_s": 0.332, "by_temperature_w_per_m_k": {"100 K": 0.467, "150 K": 0.616, "200 K": 0.719, "250 K": 0.788, "300 K": 0.835, "400 K": 0.891, "500 K": 0.92, "600 K": 0.937}, "notes_on_the_results": {"cautions": ["In cell 5, some interpolated modes away from Γ are imaginary, and are left out."]}}, "minimum_thermal_conductivity": {"method": "Cahill and Pohl's formula, for comparison, with the speeds of sound from Voigt's averages of VASP's r²SCAN+rVV10 elastic constants. For those a learned potential proposed how the ions follow a strain.", "known_error": "For about 75 oxides and nitrides, the value at 300 K was a median 1.0 times the measured one, and 0.7 to 1.6 for eight in ten. Such cells' Young's moduli average about a fifth under the measured ones, so the speeds are probably a tenth low.", "longitudinal_and_transverse_speeds_km_per_s": [4.98, 2.45], "at_300_k_w_per_m_k": 0.89, "at_high_temperature_w_per_m_k": 0.98}, "thermodynamics": {"method": "Our harmonic sums over the same r²SCAN+rVV10 modes of our DFT code, at constant volume.", "known_error": "They weren't checked against measurements. They leave out anharmonicity, expansion, the glass transition and the configurational entropy.", "heat_capacity_j_per_g_k": {"100 K": 0.167, "150 K": 0.242, "200 K": 0.298, "250 K": 0.338, "300 K": 0.367, "400 K": 0.401, "500 K": 0.419, "600 K": 0.43}, "vibrational_entropy_at_300_k_j_per_k_and_mole_of_atoms": 22.5, "zero_point_energy_mev_per_atom": 59.3}, "vibrations": {"method": "Our sums over the same harmonic r²SCAN+rVV10 modes and Allen–Feldman diffusivities of our DFT code, with the cells pooled. A participation ratio is 1 where all atoms share a mode's energy equally.", "known_error": "They weren't checked against measurements. In four cells of various glasses, VASP's wavenumbers agreed within about 5 cm⁻¹ (root mean square). So small a cell describes the lowest band poorly, and overstates a localised mode's participation ratio.", "columns": ["per cent of the modes", "their mean diffusivity in mm²/s", "per cent of the conductivity at 300 K", "their mean participation ratio at Γ", "per cent of the infrared intensity at Γ, by the Born charges of every cell"], "by_wavenumber_per_cm": {"0 to 50": [1.9, 0.881, 6.4, 0.16, 0.3], "50 to 100": [9.8, 0.469, 17.1, 0.29, 1.2], "100 to 150": [13.1, 0.418, 19.9, 0.3, 2.1], "150 to 200": [9.8, 0.4, 13.9, 0.35, 3.6], "200 to 250": [8.3, 0.259, 7.4, 0.35, 5.6], "250 to 300": [6.7, 0.187, 4.1, 0.29, 10.7], "300 to 350": [7.1, 0.26, 5.7, 0.27, 16.7], "350 to 400": [7.6, 0.3, 6.6, 0.29, 17.6], "400 to 450": [7.4, 0.303, 6.0, 0.3, 17.9], "450 to 500": [7.0, 0.275, 4.8, 0.29, 9.8], "500 to 550": [6.9, 0.252, 3.9, 0.27, 6.3], "550 to 600": [6.4, 0.2, 2.7, 0.23, 3.6], "600 to 650": [5.5, 0.121, 1.3, 0.14, 2.8], "650 to 700": [1.9, 0.046, 0.2, 0.06, 1.1], "700 to 750": [0.5, 0.015, 0.0, 0.02, 0.4], "750 to 800": [0.1, 0.009, 0.0, 0.02, 0.1]}}, "dielectric_response": {"method": "Perturbation theory in r²SCAN+rVV10 by our DFT code, on a shifted 2×2×2 mesh, with the ions' part from the harmonic modes at Γ. One soft mode can dominate that part in a cell, so these are medians over every cell.", "known_error": "These weren't themselves checked against measurements. In 356 oxide cells both constants were a median 2% above those of a method in VASP, whose static constant erred by about 25% against measured oxides. That one was 1.6 to 1.8 times too high for five of nine films with much La or Zr, and only 0.4 to 0.6 of the four highest measured constants, those of Nb₂O₅, SrTa₂O₆, LaLuO₃ and a bismuth borate.", "electronic_dielectric_constant": 4.56, "static_dielectric_constant": 16.0, "mean_born_charges_e": {"In": 3.25, "O": -2.17, "Zn": 2.14}}, "notes_on_the_results": {"remarks": ["3 of the 6 melts showed Bragg peaks at first, and ended amorphous only when cooled again, faster."]}, "run_times": ["r²SCAN+rVV10 relaxation, perturbation theory with a field and Allen–Feldman sums in our DFT code, 6 runs (98 to 103 atoms): 668 to 784 s each on 16 vCPUs (AMD EPYC)."]}